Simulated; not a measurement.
{"formula": "Li2ZrO3", "space_group": "C2/c", "property": "relaxed structure and ground state", "method": {"name": "optB86b-vdW", "program": "VASP 6.6.1", "in_general": "The crystal is relaxed with density functional theory in VASP, a plane-wave PAW code, using optB86b-vdW, a nonlocal van der Waals functional, with spin. DFT starts from a learned potential's guess (PET-MAD or PET-OMat) where that lies near the starting structure, and from the starting structure too where the guess goes far. A few collinear magnetic orders are tried wherever a moment survives, and the relaxation keeps the starting symmetry unless such an order lowers it. All this is at 0 K, for perfectly ordered crystals, without zero-point energy, spin–orbit coupling or a Hubbard U. VASP gives the energies, forces and stresses, and our own optimiser moves the atoms and the cell, with the stress corrected for the finite cutoff."}, "values": {"volume_Å3_per_atom": 10.11, "density_g_per_cm3": 4.19, "formation_energy_eV_per_atom": -2.906, "band_gap_eV": 3.91, "least_direct_gap_eV": 3.93, "magnetic_order": "none"}, "structure": {"cell": {"a": 5.349, "b": 9.059, "c": 5.383, "beta": 111.52}, "sites": [["Li", "4e", 0, 0.2427, 0.25], ["Li", "4e", 0, 0.9241, 0.25], ["Zr", "4e", 0, 0.5913, 0.25], ["O", "4c", 0.25, 0.25, 0], ["O", "8f", 0.232, 0.424, 0.51]], "relaxed_in": "optB86b-vdW", "starting_structure": "a calculated one from the Materials Project", "before_relaxation": {"space_group": "C2/c", "cell": {"a": 5.349, "b": 9.029, "c": 5.385, "beta": 111.78}, "sites": [["Li", "4e", 0, 0.2403, 0.25], ["Li", "4e", 0, 0.9242, 0.25], ["Zr", "4e", 0, 0.5913, 0.25], ["O", "4c", 0.25, 0.25, 0], ["O", "8f", 0.2321, 0.4241, 0.5117]]}}, "notes_on_the_results": {"notes": ["Relaxed Li₂ZrO₃: space group C2/c, 12 atoms in the primitive cell, 10.11 Å³ per atom, 4.19 g/cm³", "Neighbours: Li1 has 6 O (2 at 2.15 and 4 at 2.22 Å) [LiO₆ octahedron, angles 84 to 94°]. Li2 has 6 O (2 at 2.06, 2 at 2.18 and 2 at 2.34 Å) [LiO₆ octahedron, uneven bonds, angles 86 to 96°]. Zr has 6 O (2 at 2.08, 2 at 2.10 and 2 at 2.13 Å) [ZrO₆ octahedron, angles 83 to 93°]. O1 has 2 Zr at 2.08 Å and 4 Li (2 at 2.18 and 2 at 2.22 Å). O2 has 4 Li at 2.06 to 2.34 Å and 2 Zr at 2.10 and 2.13 Å. The shortest Li–Li distance is 2.89 Å, Li–Zr 3.01 Å and Zr–Zr 3.16 Å.", "Formation energy: −2.906 eV per atom, from bcc Li (space group Im-3m), hcp Zr (space group P6_3/mmc) and O₂ molecules.", "Magnetism: no moments survive from a start with parallel spins.", "Band gap (optB86b-vdW): 3.91 eV, indirect, from Γ to the zone-boundary point k = (0, 1, 0). The least direct gap is 3.93 eV, at the zone-boundary point k = (0, 1, 0). Here k is in the reciprocal axes of the conventional cell."]}, "run_times": {"this_calculation": ["VASP, optB86b-vdW single point, 2 runs (12 atoms): 49 s (36 k-points, spin-polarised, light settings) and 2.0 min (180 k-points) on 16 vCPUs (AMD EPYC).", "The learned potential PET-OMat, finite-difference Hessian to precondition DFT's relaxation (12 atoms): 10 s on 4 vCPUs (AMD EPYC).", "VASP, optB86b-vdW relaxation (12 atoms, 36 k-points, 3 steps): 86 s on 16 vCPUs (AMD EPYC).", "VASP, optB86b-vdW single point with band energies (12 atoms, 84 k-points, bands at 160 k-points): 2.1 min on 16 vCPUs (AMD EPYC).", "Together these used 1.7 vCPU-hours."]}}